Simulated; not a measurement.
{"formula": "PbS", "space_group": "Fm-3m", "property": "point defect", "of": {"defect": "Tl on Pb's site"}, "method": {"name": "HSE06 supercell at one k-point, with the atoms relaxed from where r²SCAN+rVV10 left them after a search in PBEsol, and corrected for its size, with r²SCAN+rVV10's changes of energy in a larger supercell of 128 atoms", "program": "VASP 6.6.1, with our DFT code for the band gap and the permittivities, and pydefect 0.10.1 for the correction", "known_error": "Only two deep acceptors' levels were checked, which were 0.06 and 0.13 eV deeper than measured; those tests had no larger supercell and no relaxation in the hybrid."}, "notes": ["Charges from +1 to −1 were calculated, in a supercell of 54 atoms whose images lie 12.6 Å apart. There, at one mean-value k-point, away from Γ, VASP relaxed eight defect structures with PBEsol, and then, with r²SCAN+rVV10, the best at each charge that the defect held. A relaxation stops, often at its first step in the second functional, once it is predicted to gain under 4 meV more in the first or 8 meV in the second, and that gain is counted. One that runs out of steps may have up to 50 meV left. The size correction (after Kumagai and Oba) uses a static permittivity of over 200.", "Spin–orbit coupling is left out, and could move a level in the 6p shell of Tl by half an eV or more, though hardly one in its 6s shell.", "Only the nearest neighbours are listed, so longer bonds may be left out.", "A shallow level's depth isn't the hybrid's own, since the model takes its mass and permittivity from the study in r²SCAN.", "The remaining notes are on the crystal's structure and ground state.", "The ground state's two gaps alone don't show whether spin–orbit coupling has inverted the bands.", "Without spin–orbit coupling, the gap in r²SCAN+rVV10 of a compound of Pb, Bi or Po can be far wider than the real one, as it is in PbTe and Bi₂Te₃.", "With spin–orbit coupling a gap in r²SCAN+rVV10 is usually too narrow, unless the bands are inverted, so it needn't be nearer the real one than the gap without."], "values": {"host_band_gap_eV": 0.81, "stable_charges": [0, -1], "transition_levels": [{"charges": "0/-1", "above_valence_band_eV": 0.0, "below_conduction_band_eV": 0.81, "kind": "shallow acceptor"}]}, "structure": {"cell": {"a": 5.941}, "sites": [["Pb", "4a", 0, 0, 0], ["S", "4b", 0.5, 0.5, 0.5]], "relaxed_in": "r²SCAN+rVV10", "starting_structure": "a measured one from the Crystallography Open Database"}, "ground_state": {"method": "r²SCAN+rVV10", "program": "our DFT code", "energy_above_hull_meV_per_atom": 0, "magnetic_order": "none"}, "notes_on_the_results": {"notes": ["VASP then relaxed the perfect cell and three of the defect's structures in HSE06, on the same lattice but without dispersion forces. The perfect cell's atoms hardly moved. The valence-band top is the perfect cell's highest level, moved by r²SCAN's step from its k-point to the true top, and the gap of 0.8 eV is HSE06's by our DFT code. These values leave out spin–orbit coupling, which narrows the ground state's gap by 0.48 eV.", "With r²SCAN+rVV10, VASP also relaxed the states that are stable or nearly so in a larger supercell, of 128 atoms whose images lie 16.8 Å apart, and corrected them likewise. That changed their energies by −0.02 eV at −1. HSE06 wasn't run in that cell, and its energies at those charges are given the same changes.", "As the Fermi level rises through the gap, the defect's charge goes from 0 to −1. (0/−1) is shallow: no deeper state of its hole was found, and a hydrogen-like model with a calculated band mass of 0.16 free-electron masses binds it by under 0.01 eV. No positive state was found to be stable in the gap.", "Counting from the valence-band top, the study from r²SCAN+rVV10's energies, in the same gap, has (0/−1) shallow, under 0.01 eV from the valence-band top by a hydrogen-like model.", "At a charge of −1, it has 6 S at 3.10 Å, where Pb had 6 S at 2.97 Å.", "The defect's own relaxation in HSE06 gained 0.04 eV at +1, 0.00 eV at 0 and 0.00 eV at −1."]}, "run_times": {"this_property": ["Our DFT code, r²SCAN single point, 2 runs (2 atoms): 3 s (6×6×6 k-mesh) and 3 s (9×9×9 k-mesh) on 4 vCPUs.", "Our DFT code, r²SCAN single point with band energies, 3 runs (2 atoms): from 2 s (432 k-points, bands at 12 k-points) to 4 s (7×7×7 k-mesh, bands at 4 k-points) on 4 vCPUs (AMD EPYC), summing to 10 s.", "Our DFT code, HSE06 single point with band energies (2 atoms, 7×7×7 k-mesh, bands at 1 k-point): 10 s on 16 vCPUs (AMD EPYC).", "Our DFT code, r²SCAN DFPT Γ-point phonons, permittivity and Born charges with their ground state (2 atoms, 9×9×9 k-mesh, 9×9×9 k-mesh for the density and further k-points of its own for the field's response): 24 s on 4 vCPUs (AMD EPYC).", "Our DFT code, r²SCAN DFPT Γ-point phonons with their ground state (2 atoms, 14×14×14 k-mesh): 8 s on 16 vCPUs (AMD EPYC).", "pydefect, finite-size charge corrections, 11 runs: 1 to 2 s each on 4 vCPUs (AMD EPYC), summing to 19 s.", "Its runs, timed or not, include those on the perfect crystal, and the semilocal search for the defect's structures."]}}